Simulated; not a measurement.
{"formula": "NbI5", "space_group": "P-1", "property": "the band gap in LAK, TASK, mTASK or HLE17, semilocal stand-ins for a hybrid", "method": {"name": "a meta-GGA made for gaps, starting from the crystal as relaxed in r²SCAN+rVV10", "program": "VASP 6.6.1", "settings": {"functional": "TASK"}, "run_in": "TASK", "in_general": "Each meta-GGA is self-consistent on the ground state's structure and magnetic order, without spin–orbit coupling. In our tests against measured gaps, mean errors for s–p semiconductors and wide-gap insulators were: TASK +0.1 and −0.5 eV, mTASK +0.4 and +0.5, LAK −0.2 and −2.4, HLE17 −0.3 and −1.7, and r²SCAN −0.6 and −2.5. All were low for oxides with empty d shells, and TASK averaged −0.7 in oxides and fluorides. VASP gives the levels, and our own scripts find the band edges. Any check in GPAW calls Libxc through a wrapper of our own for LAK and HLE17, and makes some of its PAW files afresh."}, "values": {"band_gap_in_TASK_in_eV": 1.15, "excess_of_the_least_direct_gap_over_the_band_gap_in_TASK_in_eV": 0.09}, "structure": {"cell": {"a": 7.031, "b": 7.623, "c": 10.353, "alpha": 108.98, "beta": 90.95, "gamma": 116.28}, "sites": [["Nb", "2i", 0.1069, 0.2231, 0.2236], ["I", "2i", 0.0759, 0.8129, 0.558], ["I", "2i", 0.1272, 0.6113, 0.85], ["I", "2i", 0.2479, 0.1897, 0.9542], ["I", "2i", 0.3167, 0.0052, 0.2507], ["I", "2i", 0.4606, 0.592, 0.3369]], "relaxed_in": "r²SCAN+rVV10", "starting_structure": "a measured one from the Crystallography Open Database"}, "notes_on_the_results": {"notes": ["Band gap in TASK, by VASP, on the structure that r²SCAN+rVV10 gave: 1.15 eV, indirect, from Γ to a point near k = (0.32, 0.17, −0.33). The least direct gap is 1.24 eV, at Γ. Here k is in the reciprocal axes of the conventional cell.", "Band gap in r²SCAN+rVV10 itself, by our DFT code in the ground state: 0.87 eV, indirect, from Γ to a point near k = (0.33, 0.14, −0.34)."]}, "run_times": {"this_calculation": ["VASP, TASK ground state and band-edge search (12 atoms, 48 k-points): 6.4 min on 16 vCPUs (Intel Xeon)."]}}